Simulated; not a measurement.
{"formula": "Rb3InBi2", "space_group": "Ibam", "property": "electric field gradients and quadrupole couplings", "method": {"name": "r²SCAN+rVV10", "program": "dft", "known_error": "In our tests on 74 crystals, 83 quadrupole couplings of various elements lay typically 10% from the measured ones, and within 25% four times in five, though small ones can be far off."}, "notes": ["The gradients are for atoms at rest. Vzz is the tensor's principal value of largest size. A coupling is the size of eQVzz/h, for the isotope's tabulated quadrupole moment Q (Stone, IAEA, INDC(NDS)-0833, 2021, and for Bi arXiv:2503.19488). A site's number counts its element's sites in the structure's order. The gradients are calculated with harder PAW data than usual, which can change the gradients at elements other than Bi by about a tenth.", "Spin–orbit coupling is left out, which can move the gradients at and beside In and Bi. In our tests it moved some heavy elements' by next to nothing, and Bi's in Bi₂Se₃ by over half.", "The remaining notes are on the crystal's structure and ground state.", "The ground state's two gaps alone don't show whether spin–orbit coupling has inverted the bands.", "Without spin–orbit coupling, the gap in r²SCAN+rVV10 of a compound of Pb, Bi or Po can be far wider than the real one, as it is in PbTe and Bi₂Te₃.", "With spin–orbit coupling a gap in r²SCAN+rVV10 is usually too narrow, unless the bands are inverted, so it needn't be nearer the real one than the gap without."], "caution": "Some of these results are doubtful; see the notes after them.", "structure": {"cell": {"a": 8.781, "b": 15.905, "c": 7.687}, "sites": [["Rb", "4a", 0, 0, 0.25], ["Rb", "8j", 0.2049, 0.3278, 0], ["In", "4b", 0.5, 0, 0.25], ["Bi", "8j", 0.191, 0.5994, 0]], "relaxed_in": "r²SCAN+rVV10", "starting_structure": "a calculated one from the Alexandria database"}, "values": {"sites": {"Rb1": {"Vzz_1e21_V_per_m2": -5.62, "asymmetry": 0.5, "isotope": "87Rb", "quadrupole_coupling_size_MHz": 18.1, "highest_NQR_line_MHz": 9.44}, "Rb2": {"Vzz_1e21_V_per_m2": -4.58, "asymmetry": 0.52, "isotope": "87Rb", "quadrupole_coupling_size_MHz": 14.8, "highest_NQR_line_MHz": 7.72}, "In": {"Vzz_1e21_V_per_m2": 0.93, "asymmetry": 0.93, "isotope": "115In", "quadrupole_coupling_size_MHz": 17.4, "highest_NQR_line_MHz": 2.68}, "Bi": {"Vzz_1e21_V_per_m2": -59.2, "asymmetry": 0.15, "Vzz_axis": "at 88° to its shortest bond (to In)", "isotope": "209Bi", "quadrupole_coupling_size_MHz": 604, "highest_NQR_line_MHz": 101}}}, "ground_state": {"method": "r²SCAN+rVV10", "program": "dft", "energy_above_hull_meV_per_atom": 0, "magnetic_order": "none"}, "notes_on_the_results": {"notes": ["Among the atoms of Bi, Vzz lies along 2 different directions.", "By Löwdin's projections, Bi's p orbital along the axis of Vzz holds 1.65 electrons, and the two across it 1.25 each on average. These counts move charge from anions to cations, so they compare only between sites with like neighbours, and to about 0.03 electron. In our tests such counts followed large changes of a gradient, but not always those of about 10%.", "Where the asymmetry is near 1, Vzz's sign and axis say little."]}, "run_times": {"this_property": ["r²SCAN+rVV10 single point with electric field gradients (12 atoms, 75 k-points, 800 eV cutoff): 73 s on 4 vCPUs (AMD EPYC).", "r²SCAN+rVV10 single point (12 atoms, 75 k-points): 27 s on 4 vCPUs (AMD EPYC).", "Together these used 6.7 vCPU-minutes."]}}